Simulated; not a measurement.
{"material": "amorphous Ti₅₂Ga₄₈ oxide", "family": "optical oxide films and glasses", "design": {"base": "Ti", "second": "Ga", "second_percent": 48, "third": null, "third_percent": 0, "fourth": null, "fourth_percent": 0}, "nominal_atomic_percent": {"Ga": 17.39, "O": 63.77, "Ti": 18.84}, "method": "One cell of this glass, which learned potentials quenched from the melt and DFT then relaxed. One cell's values scatter about the glass's. Springs kept the hot anions from pairing. So fast a quench leaves more disorder than a real glass has, and the composition may really crystallise or unmix. VASP then calculated the cells in r²SCAN+rVV10 at one k-point, without spin. A cell counts as relaxed if no force is over 0.15 eV/Å. A learned potential proposes how the ions follow a strain or a field, and directions in which it slides are pinned. That can leave one cell's modulus a fifth too high. The moduli are Voigt's averages, an upper bound. Neighbours are counted within 1.32 times the cation's usual distance to its three nearest anions, and their means are over the cations. The mean bond length averages each kind of bond's median. The formation energy is from the elements' crystals and molecules, whose runs had their own cutoff and k-meshes, with no correction. The electrons' responses are plain r²SCAN's. The spectrum is of independent electrons on a finer mesh, with the empty bands raised by HSE06's shift. Tauc's line is fitted where α is 30,000 to 200,000 per cm, and no gap is given where it ends well below the cells' lowest transitions. The index is at 633 nm, from ε∞ in a finite field, with that spectrum's dispersion.", "check_against_measurements": {"summary": "Against measurements on dense films and bulk glasses of oxides and oxynitrides, this method's mean error, and its root-mean-square error in a change, were: density 1% low and 5% (45 cases); Young's modulus 18% low and 21% (29 cases); index 1% high and 3% (34 cases); dielectric constant κ 3% low and 37% (76 cases); Tauc gap 13% low and 23% (31 cases, and 1 with no value). Over amorphous materials of all sorts, they were 1% high and 2% for 50 bond lengths, and 1% high and 13% for 53 coordination numbers. No formation energy or thermal conductivity was compared.", "properties": {"density": {"bar": "met", "least_change_taken_as_resolved": "12%"}, "Young's modulus": {"bar": "missed, with an error in a change of 21% (23% among films), against a bar of 11% and 64% for predicting no change", "least_change_taken_as_resolved": "26%"}, "refractive index": {"bar": "missed, with an error in a change of 4.1% among films, against a bar of 3.5% and 19% for predicting no change", "least_change_taken_as_resolved": "7%"}, "dielectric constant κ": {"bar": "missed, with an error in a change of 37% (45% among films), against a bar of 15% and 90% for predicting no change", "least_change_taken_as_resolved": "57%"}, "Tauc gap": {"bar": "missed, with an error in a change of 23%, against a bar of 9% and 39% for predicting no change", "least_change_taken_as_resolved": "26%"}, "mean bond length": {"bar": "missed, with an error in a change of 2.7% among films, against a bar of 2% and 22% for predicting no change", "least_change_taken_as_resolved": "4%"}, "mean coordination number": {"bar": "missed, with an error in a change of 13% (15% among films), against a bar of 10% and 69% for predicting no change", "least_change_taken_as_resolved": "17%"}}}, "atoms_in_the_cell": {"Ga": 18, "O": 65, "Ti": 19}, "density_g_per_cm3": 4.608, "youngs_modulus_gpa": 118.639, "mean_coordination": 5.135, "mean_bond_length_angstrom": 1.925, "formation_energy_ev_per_atom": -2.726, "static_dielectric_constant": 23.159, "refractive_index": 2.187, "bulk_modulus_gpa": 106.094, "shear_modulus_gpa": 45.157, "electronic_dielectric_constant": 4.557, "hse06_gap_between_levels_at_gamma_ev": 4.17, "failures": [], "structure_from_the_learned_potential": {"cubic_cell_side_angstrom": 10.492, "positions_angstrom": {"Ga": [[4.697, 1.309, 5.298], [0.162, 1.585, 2.648], [5.192, 3.888, 7.219], [7.94, 4.061, 8.91], [6.85, 1.35, 7.863], [4.564, 3.474, 2.807], [0.258, 8.911, 0.787], [1.19, 6.688, 7.587], [1.119, 9.665, 8.455], [3.273, 8.655, 5.981], [5.11, 0.752, 1.906], [0.219, 4.394, 5.906], [8.883, 7.388, 8.685], [0.654, 7.724, 3.826], [3.841, 0.453, 8.205], [9.676, 1.798, 7.346], [6.594, 8.918, 7.023], [2.502, 9.914, 3.299]], "O": [[0.95, 9.008, 2.468], [5.13, 8.125, 6.005], [2.004, 8.736, 4.678], [10.206, 3.37, 2.658], [1.585, 1.044, 3.715], [7.782, 7.971, 10.019], [1.729, 9.236, 10.18], [1.334, 5.32, 1.072], [1.552, 6.114, 3.721], [8.421, 8.746, 2.176], [4.436, 9.881, 9.631], [6.418, 10.319, 2.978], [9.162, 0.607, 3.376], [10.069, 7.239, 0.451], [4.674, 5.217, 0.857], [9.269, 3.438, 5.389], [4.897, 7.613, 3.524], [7.393, 3.327, 3.335], [7.141, 9.87, 5.447], [5.033, 5.595, 6.28], [8.623, 1.854, 1.14], [2.63, 9.707, 7.414], [7.09, 3.926, 0.086], [3.418, 7.097, 9.452], [8.077, 1.434, 6.373], [3.628, 10.057, 1.803], [7.487, 5.409, 5.091], [3.225, 3.903, 10.033], [2.997, 1.526, 6.02], [1.396, 5.459, 8.977], [0.814, 1.241, 0.979], [1.426, 3.643, 4.747], [5.251, 0.507, 6.997], [9.105, 5.53, 8.919], [9.407, 10.144, 0.369], [10.479, 0.604, 8.629], [9.635, 8.721, 5.02], [9.11, 5.1, 1.198], [9.504, 6.698, 3.481], [4.645, 1.777, 3.49], [5.665, 2.866, 5.67], [7.187, 10.082, 8.411], [7.189, 4.0, 7.244], [2.839, 7.034, 6.901], [7.136, 7.656, 4.475], [5.139, 5.1, 3.469], [5.55, 2.5, 8.717], [3.292, 3.843, 7.359], [3.188, 7.186, 1.406], [2.594, 1.603, 8.836], [6.952, 6.407, 1.938], [5.7, 7.934, 8.422], [8.048, 7.619, 7.011], [10.485, 0.731, 5.912], [4.18, 10.017, 4.619], [10.439, 6.129, 6.265], [0.636, 3.031, 7.181], [5.241, 5.155, 8.758], [8.489, 2.24, 8.801], [5.365, 8.15, 0.722], [5.081, 2.509, 1.177], [0.072, 3.346, 9.965], [6.57, 0.111, 0.602], [2.805, 3.741, 2.516], [0.117, 8.092, 8.205]], "Ti": [[8.629, 7.029, 5.262], [8.666, 6.948, 1.795], [10.015, 1.466, 10.287], [2.92, 5.694, 0.12], [5.151, 6.693, 1.879], [8.085, 10.433, 1.734], [8.953, 10.438, 5.092], [5.737, 6.243, 4.763], [2.169, 3.313, 8.572], [10.451, 5.121, 10.31], [6.387, 9.113, 9.909], [1.331, 4.557, 2.922], [8.336, 3.531, 1.856], [1.461, 1.893, 5.398], [5.833, 9.129, 4.208], [4.544, 6.65, 7.937], [7.515, 3.54, 5.338], [5.25, 3.653, 10.218], [3.496, 8.717, 0.312]]}}, "structure_relaxed_by_dft": {"cubic_cell_side_angstrom": 10.491, "positions_angstrom": {"Ga": [[4.707, 1.296, 5.294], [0.178, 1.592, 2.649], [5.195, 3.882, 7.218], [7.93, 4.076, 8.907], [6.859, 1.344, 7.875], [4.571, 3.473, 2.806], [0.252, 8.923, 0.777], [1.191, 6.692, 7.59], [1.12, 9.683, 8.448], [3.284, 8.653, 5.978], [5.106, 0.752, 1.899], [0.23, 4.396, 5.905], [8.883, 7.398, 8.692], [0.646, 7.726, 3.825], [3.85, 0.456, 8.206], [9.67, 1.819, 7.329], [6.594, 8.93, 7.028], [2.506, 9.906, 3.302]], "O": [[0.949, 9.015, 2.463], [5.141, 8.117, 6.001], [1.996, 8.728, 4.686], [10.198, 3.375, 2.652], [1.607, 1.049, 3.717], [7.77, 7.939, 10.039], [1.734, 9.235, 10.173], [1.334, 5.325, 1.073], [1.55, 6.108, 3.727], [8.426, 8.748, 2.181], [4.447, 9.874, 9.628], [6.423, 10.336, 2.992], [9.177, 0.604, 3.378], [10.063, 7.246, 0.429], [4.666, 5.206, 0.868], [9.272, 3.424, 5.415], [4.904, 7.617, 3.516], [7.389, 3.319, 3.333], [7.153, 9.859, 5.436], [5.047, 5.598, 6.293], [8.606, 1.859, 1.145], [2.638, 9.703, 7.412], [7.09, 3.931, 0.088], [3.427, 7.091, 9.455], [8.07, 1.422, 6.368], [3.629, 10.042, 1.795], [7.485, 5.407, 5.088], [3.224, 3.893, 10.035], [3.011, 1.527, 6.034], [1.396, 5.46, 8.986], [0.808, 1.248, 0.967], [1.427, 3.631, 4.739], [5.27, 0.482, 6.994], [9.109, 5.534, 8.916], [9.389, 10.153, 0.365], [10.466, 0.618, 8.624], [9.638, 8.716, 5.012], [9.112, 5.11, 1.203], [9.49, 6.7, 3.479], [4.629, 1.769, 3.485], [5.67, 2.863, 5.657], [7.206, 10.072, 8.432], [7.185, 3.999, 7.235], [2.848, 7.027, 6.905], [7.129, 7.646, 4.475], [5.137, 5.103, 3.469], [5.54, 2.493, 8.717], [3.292, 3.856, 7.357], [3.182, 7.187, 1.409], [2.584, 1.594, 8.835], [6.944, 6.4, 1.925], [5.701, 7.929, 8.425], [8.052, 7.626, 7.004], [10.488, 0.738, 5.906], [4.182, 10.002, 4.62], [10.431, 6.14, 6.253], [0.645, 3.047, 7.198], [5.238, 5.15, 8.774], [8.483, 2.246, 8.803], [5.36, 8.143, 0.719], [5.092, 2.515, 1.176], [0.047, 3.353, 9.982], [6.562, 0.107, 0.614], [2.803, 3.735, 2.501], [0.115, 8.104, 8.195]], "Ti": [[8.633, 7.015, 5.26], [8.652, 6.955, 1.772], [9.998, 1.476, 10.276], [2.917, 5.693, 0.123], [5.142, 6.691, 1.883], [8.084, 10.441, 1.749], [8.954, 10.431, 5.093], [5.737, 6.244, 4.767], [2.175, 3.31, 8.572], [10.441, 5.129, 10.317], [6.384, 9.103, 9.919], [1.331, 4.553, 2.92], [8.315, 3.539, 1.839], [1.475, 1.885, 5.396], [5.846, 9.123, 4.207], [4.548, 6.648, 7.933], [7.511, 3.537, 5.331], [5.234, 3.664, 10.217], [3.49, 8.719, 0.31]]}}, "run_times": ["melt and quench on the learned potential PET-MAD-S 1.6 (with VASP's single points, to correct its pressure), 6 runs (97 to 102 atoms): 1,851 to 4,081 s each on 16 vCPUs (AMD EPYC, Intel Xeon).", "r²SCAN+rVV10 relaxation in VASP, 6 runs (97 to 102 atoms): 683 to 1,106 s each on 16 vCPUs (AMD EPYC, Intel Xeon).", "r²SCAN response to a field in VASP, 4 runs (97 to 102 atoms): 1,277 to 2,495 s each on 16 vCPUs (AMD EPYC, Intel Xeon).", "r²SCAN+rVV10 force constants in VASP, 4 runs (97 to 102 atoms): 1,308 to 2,724 s each on 16 vCPUs (AMD EPYC, Intel Xeon).", "r²SCAN+rVV10 elastic constants in VASP, 6 runs (97 to 102 atoms): 2,278 to 3,522 s each on 16 vCPUs (AMD EPYC, Intel Xeon).", "HSE06 levels in VASP, 4 runs (97 to 102 atoms): 245 to 723 s each on 16 vCPUs (AMD EPYC, Intel Xeon).", "r²SCAN optical spectrum in VASP, 4 runs (97 to 102 atoms): 1,899 to 2,306 s each on 16 vCPUs (AMD EPYC)."]}